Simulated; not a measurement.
{"formula": "PbBi2Nb2O9", "space_group": "Cmc2_1", "property": "electronic permittivity and Born charges", "method": {"name": "HSE06 perturbation theory, with the ions held, on the structure from r²SCAN", "program": "dft", "known_error": "In our tests of HSE06 on 19 crystals without moments, the electronic permittivity was typically 2% from the measured one, and at worst 35% too low."}, "notes": ["The indices and the reflectance, at normal incidence, hold well below the gap and above the vibrations, and the polarisability is by Clausius and Mossotti's relation. A single permittivity is a mean over directions, and the single index and the reflectance follow from the mean electronic permittivity. The principal indices are listed lowest first, and the birefringence is their spread.", "Tensors have x along a and y in the plane of a and b, and a Born tensor is that of the atom at its site's listed position, with a row for each direction of the field. An element's sites are numbered in the structure's order.", "The structure's stability wasn't tested in HSE06.", "The values leave out spin–orbit coupling."], "caution": "Some of these results are doubtful; see the notes after them.", "values": {"electronic_permittivity": 5.46, "refractive_index": 2.34, "principal_refractive_indices": [2.316, 2.326, 2.37], "birefringence": 0.054, "reflectance_below_the_gap": 0.161, "electronic_polarisability_Å3_per_formula_unit": 28.2, "electronic_permittivity_tensor": [[5.37, 0, 0], [0, 5.62, 0], [0, 0, 5.41]], "born_charges_e": [{"site": "Pb", "mean": 3.53, "tensor": [[3.11, 0, 0], [0, 3.85, 0], [0, -0.16, 3.64]]}, {"site": "Bi", "mean": 4.57, "tensor": [[4.3, -0.7, -0.62], [-0.3, 4.6, -0.3], [-0.04, -0.41, 4.83]]}, {"site": "Nb", "mean": 7.28, "tensor": [[7.2, 0.33, -0.87], [0.34, 7.8, 0.22], [-0.3, -0.16, 6.85]]}, {"site": "O1", "mean": -3.24, "tensor": [[-4.46, 0, 0], [0, -2.54, 0.06], [0, 0.18, -2.72]]}, {"site": "O2", "mean": -3.09, "tensor": [[-1.85, 0.54, 0.39], [0.49, -3.88, -1.81], [0.25, -1.74, -3.54]]}, {"site": "O3", "mean": -3.1, "tensor": [[-1.73, 0.35, 0.1], [0.17, -4.18, -2.16], [-0.14, -2.08, -3.38]]}, {"site": "O4", "mean": -3.0, "tensor": [[-4.73, -1.01, 1.24], [-0.96, -1.97, -0.15], [0.63, -0.3, -2.31]]}, {"site": "O5", "mean": -2.82, "tensor": [[-2.53, 0.47, -0.4], [0.81, -3.02, 0.13], [-0.31, -0.18, -2.92]]}]}, "structure": {"cell": {"a": 24.987, "b": 5.599, "c": 5.64}, "sites": [["Pb", "4a", 0, 0.2457, 0], ["Bi", "8b", 0.2001, 0.2788, 0.062], ["Nb", "8b", 0.0848, 0.2496, 0.4782], ["O", "4a", 0, 0.2095, 0.4309], ["O", "8b", 0.071, 0.4879, 0.7079], ["O", "8b", 0.0858, 0.0204, 0.1792], ["O", "8b", 0.158, 0.3081, 0.4372], ["O", "8b", 0.2498, 0.0199, 0.2608]], "relaxed_in": "r²SCAN", "starting_structure": "a calculated one from the Materials Project"}, "ground_state": {"method": "r²SCAN", "program": "dft", "energy_above_hull_meV_per_atom": 0, "magnetic_order": "none"}, "notes_on_the_results": {"notes": ["Those differ slightly, which adds to the error of any difference between the runs, and can by itself fail a check.", "The field's k-mesh was a little too coarse. So HSE06's response is corrected by two thirds of the change that r²SCAN shows from that mesh to a converged one, since HSE06's electronic permittivity changed by about that share in our tests. Uncorrected, the mean electronic permittivity is 5.39.", "The remaining notes are on the crystal's structure and ground state.", "Without spin–orbit coupling, a wide gap in r²SCAN of an oxide of Bi is typically within about 10% of the measured edge of absorption."]}, "run_times": {"this_property": ["HSE06 single point (28 atoms, 9 k-points): 27 s on 16 vCPUs (AMD EPYC).", "HSE06 DFPT permittivity and Born charges with their ground state (28 atoms, 9 k-points): 13 min on 16 vCPUs (Intel Xeon).", "r²SCAN DFPT permittivity and Born charges with their ground state (28 atoms, 9 k-points): 76 s on 16 vCPUs (AMD EPYC).", "r²SCAN DFPT permittivity and Born charges with their ground state (28 atoms, 36 k-points, further k-points of its own for the field's response): 8.0 min on 4 vCPUs (AMD EPYC 7R43).", "Together these used 4.5 vCPU-hours."]}}